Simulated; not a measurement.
{"formula": "BaSrSn2Se4", "space_group": "P2/m", "property": "point defect", "of": {"defect": "Se vacancy", "site": ["Se", "2n", 0.2622, 0.5, 0.2644]}, "method": {"name": "HSE06 supercell at one k-point, with the atoms held where r²SCAN+rVV10 left them after a search in PBEsol, and corrected for its size", "program": "VASP 6.6.1, with our DFT code for the band gap and the permittivities, and pydefect 0.10.1 for the correction", "known_error": "Seven anion vacancies' levels were 0.5 eV from measured ones on average."}, "notes": ["The remaining notes are on the crystal's structure and ground state.", "The gap in r²SCAN+rVV10 is typically 20 to 30% too narrow, by our tests."], "caution": "Some of these results are doubtful; see the notes after them.", "values": {"host_band_gap_eV": 1.55, "stable_charges": [2, 0], "further_charges_may_be_stable": true, "transition_levels": [{"charges": "+2/0", "above_valence_band_eV": 1.08, "below_conduction_band_eV": 0.47}]}, "structure": {"cell": {"a": 7.642, "b": 4.406, "c": 7.652, "beta": 109.38}, "sites": [["Ba", "1a", 0, 0, 0], ["Sr", "1e", 0.5, 0.5, 0], ["Sn", "1f", 0, 0.5, 0.5], ["Sn", "1g", 0.5, 0, 0.5], ["Se", "2m", 0.2537, 0, 0.74], ["Se", "2n", 0.2622, 0.5, 0.2644]], "relaxed_in": "r²SCAN+rVV10", "starting_structure": "a calculated one from the Alexandria database"}, "ground_state": {"method": "r²SCAN+rVV10", "program": "our DFT code", "energy_above_hull_meV_per_atom": 104, "magnetic_order": "none"}, "notes_on_the_results": {"notes": ["By its imaginary polar vibration the perfect crystal would distort at 0 K, and these numbers are for the undistorted form.", "Charges from +2 to 0 were calculated, in a supercell of 48 atoms whose images lie 11.7 Å apart. There, at one mean-value k-point, away from Γ, VASP relaxed seven defect structures with PBEsol, and then, with r²SCAN+rVV10, the best at each charge that the defect held. A relaxation stops, often at its first step in the second functional, once it is predicted to gain under 4 meV more in the first or 8 meV in the second, and that gain is counted. One that runs out of steps may have up to 50 meV left. The size correction (after Kumagai and Oba) uses a static permittivity taken as 23 to 127 by axis. In our DFT code's perturbation theory with r²SCAN a polar vibration is imaginary, at 32i cm⁻¹, so the crystal has no static permittivity of its own, and that vibration is taken as real and very soft. Of two sites it is on the one that is lowest at a charge of +2, by 0.20 eV in PBEsol. Its other charges were started only there, and on another site its levels may differ.", "VASP then ran HSE06 on four of the defect's structures and on the perfect cell, with the atoms held. Those are the states that were stable in r²SCAN or might become so, and the hybrid hasn't tested any other charge. The valence-band top is the perfect cell's highest level, moved by r²SCAN's step from its k-point to the true top, and the gap of 1.6 eV is HSE06's by our DFT code. These values leave out spin–orbit coupling, which narrows the ground state's gap by 0.05 eV.", "As the Fermi level rises through the gap, the defect's charge goes from +2 to 0. (+2/0) lies 1.08 eV above the valence-band top and 0.47 eV below the conduction-band bottom. It takes more than one electron at once (negative U), and there the charge +1 lies 0.10 eV higher. No negative state was found to be stable in the gap.", "Counting from the valence-band top, the study from r²SCAN+rVV10's energies, in the same gap, has (+2/0) at 0.99 eV.", "At a charge of +2, its 3 nearest Sn (at first 3.04 to 3.11 Å away) move by under 0.05 Å on average, its nearest Sr (at first 3.14 Å away) moves about 0.45 Å outwards, and its 2 nearest Ba (at first 3.21 Å away) move by up to 0.2 Å outwards and 0.2 Å inwards. At a charge of 0, its 3 nearest Sn (at first 3.04 to 3.11 Å away) move by 0.1 to 0.4 Å inwards, its nearest Sr (at first 3.14 Å away) moves about 0.05 Å outwards, and its 2 nearest Ba (at first 3.21 Å away) move about 0.05 Å inwards.", "No run was made at a negative charge, since the search stops where PBEsol shows no level of the defect's own for more electrons, so such a state isn't ruled out."]}, "run_times": {"this_property": ["Our DFT code, r²SCAN single point, 2 runs (8 atoms): 10 s (36 k-points) and 14 s (144 k-points) on 4 vCPUs (AMD EPYC).", "Our DFT code, r²SCAN single point with band energies, 3 runs (8 atoms): from 12 s (80 k-points, bands at 4 k-points) to 16 s (36 k-points, bands at 110 k-points) on 4 vCPUs (AMD EPYC), summing to 43 s.", "Our DFT code, HSE06 single point with band energies (8 atoms, 54 k-points, bands at 6 k-points): 2.2 min on 16 vCPUs (AMD EPYC).", "Our DFT code, r²SCAN DFPT Γ-point phonons, permittivity and Born charges with their ground state (8 atoms, 96 k-points, further k-points of its own for the field's response): 72 s on 16 vCPUs (AMD EPYC).", "Our DFT code, r²SCAN DFPT Γ-point phonons with their ground state (8 atoms, 384 k-points): 72 s on 16 vCPUs (AMD EPYC).", "pydefect, finite-size charge corrections, 13 runs: 2 to 3 s each on 4 vCPUs (AMD EPYC), summing to 28 s.", "Its runs, timed or not, include those on the perfect crystal, and the semilocal search for the defect's structures."]}}